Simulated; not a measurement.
{"formula": "Sc3CrPd12", "space_group": "P4/mmm", "property": "electric field gradients and quadrupole couplings", "method": {"name": "r²SCAN", "program": "our DFT code", "known_error": "In our tests on 74 crystals, none a known magnet or with a U, 83 quadrupole couplings lay typically 10% from the measured ones, but small ones can be far off, and in four salts with nearly degenerate d orbitals Fe's Mössbauer splittings were mostly 1.6 to 3 times too large."}, "notes": ["The gradients are for atoms at rest. Vzz is the tensor's principal value of largest size. A coupling is the size of eQVzz/h, for the isotope's tabulated quadrupole moment Q (Stone, IAEA, INDC(NDS)-0833, 2021). A site's number counts its element's sites in the structure's order.", "The gradients are those of the magnetic state, whose order, uneven filling of the orbitals or slight distortion can give a site a gradient or an asymmetry that the structure's symmetry forbids. Where it makes a site's atoms differ, the largest is given. An NQR line leaves out the hyperfine field of that order, which would split it.", "The remaining notes are on the crystal's structure and ground state.", "r²SCAN puts the magnetic metals Cr, Fe and Co too low in energy beside many of their compounds, so one that has been made can seem unstable, most of all where that element is among its competing phases.", "r²SCAN can give a metal moments that are too large, or that the real one lacks, and can choose the wrong order."], "caution": "Some of these results are doubtful; see the notes after them.", "values": {"sites": {"Sc1": {"Vzz_1e21_V_per_m2": 0.12, "asymmetry": 0.0, "Vzz_axis": "along c", "isotope": "45Sc", "quadrupole_coupling_size_MHz": 0.634, "highest_NQR_line_MHz": 0.136}, "Sc2": {"Vzz_1e21_V_per_m2": -0.1, "asymmetry": 0.0, "Vzz_axis": "along c", "isotope": "45Sc", "quadrupole_coupling_size_MHz": 0.506, "highest_NQR_line_MHz": 0.108}, "Cr": {"Vzz_1e21_V_per_m2": -0.55, "asymmetry": 0.0, "isotope": "53Cr", "quadrupole_coupling_size_MHz": 2.0, "highest_NQR_line_MHz": 0.999}, "Pd1": {"Vzz_1e21_V_per_m2": -8.59, "asymmetry": 0.0, "isotope": "105Pd", "quadrupole_coupling_size_MHz": 137, "highest_NQR_line_MHz": 41.1}, "Pd2": {"Vzz_1e21_V_per_m2": -4.0, "asymmetry": 0.0, "isotope": "105Pd", "quadrupole_coupling_size_MHz": 63.8, "highest_NQR_line_MHz": 19.1}, "Pd3": {"Vzz_1e21_V_per_m2": -8.86, "asymmetry": 0.0, "isotope": "105Pd", "quadrupole_coupling_size_MHz": 141, "highest_NQR_line_MHz": 42.4}, "Pd4": {"Vzz_1e21_V_per_m2": -8.57, "asymmetry": 0.08, "isotope": "105Pd", "quadrupole_coupling_size_MHz": 137, "highest_NQR_line_MHz": 41.0}, "Pd5": {"Vzz_1e21_V_per_m2": -5.86, "asymmetry": 0.01, "isotope": "105Pd", "quadrupole_coupling_size_MHz": 93.5, "highest_NQR_line_MHz": 28.1}}}, "structure": {"cell": {"a": 3.954, "c": 15.838}, "sites": [["Sc", "1a", 0, 0, 0], ["Sc", "2g", 0, 0, 0.2515], ["Cr", "1b", 0, 0, 0.5], ["Pd", "1c", 0.5, 0.5, 0], ["Pd", "1d", 0.5, 0.5, 0.5], ["Pd", "2h", 0.5, 0.5, 0.2526], ["Pd", "4i", 0, 0.5, 0.1262], ["Pd", "4i", 0, 0.5, 0.3783]], "relaxed_in": "r²SCAN", "starting_structure": "a calculated one from the Alexandria database"}, "ground_state": {"method": "r²SCAN", "program": "our DFT code", "energy_above_hull_meV_per_atom": 7, "magnetic_order": "antiferromagnetic"}, "notes_on_the_results": {"notes": ["At Sc2, a coarser mesh of k-points changes the gradient by 14%.", "The gradient at Pd1, Pd2, Pd3, Pd4 and Pd5 is what is left of large parts that cancel. In our repeats of gradients over 0.3 × 10²¹ V/m² that passed our other checks, our DFT code's and VASP's sizes differed by over a quarter at 3 of 36 sites of Pd and 12 of 55 of Pt.", "At Cr, Pd1, Pd2, Pd3, Pd4 and Pd5, a coarser mesh of k-points may change the gradient by up to a quarter, or by 0.04 × 10²¹ V/m² where it is small."]}, "run_times": {"this_property": ["Our DFT code, r²SCAN single point with electric field gradients, 2 runs (32 atoms, spin-polarised): 54 s (243 k-points) and 96 s (128 k-points) on 16 vCPUs (AMD EPYC)."]}}